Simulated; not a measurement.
{"formula": "Pd2CuAu2", "space_group": "C2/m", "property": "electric field gradients and quadrupole couplings", "method": {"name": "r²SCAN", "program": "our DFT code", "known_error": "These runs use's own PAW data, which differ from the ground state's."}, "notes": ["The gradients are for atoms at rest. Vzz is the tensor's principal value of largest size. A coupling is the size of eQVzz/h, for the isotope's tabulated quadrupole moment Q (Stone, IAEA, INDC(NDS)-0833, 2021). A site's number counts its element's sites in the structure's order.", "Spin–orbit coupling is left out, which can move the gradients at and beside Au. In our tests it moved some heavy elements' by next to nothing, and Bi's in Bi₂Se₃ by over half."], "caution": "Some of these results are doubtful; see the notes after them.", "structure": {"cell": {"a": 8.855, "b": 3.878, "c": 8.935, "beta": 90.45}, "sites": [["Pd", "4i", 0.0523, 0, 0.3458], ["Pd", "4i", 0.1529, 0, 0.0514], ["Cu", "4i", 0.2515, 0, 0.7537], ["Au", "4i", 0.3486, 0, 0.4472], ["Au", "4i", 0.4485, 0, 0.1508]], "relaxed_in": "r²SCAN", "starting_structure": "a calculated one from the Alexandria database"}, "values": {"sites": {"Pd1": {"Vzz_1e21_V_per_m2": -1.64, "asymmetry": 0.51, "isotope": "105Pd", "quadrupole_coupling_size_MHz": 26.2, "highest_NQR_line_MHz": 7.51}, "Pd2": {"Vzz_1e21_V_per_m2": -1.18, "asymmetry": 0.83, "isotope": "105Pd", "quadrupole_coupling_size_MHz": 18.8, "highest_NQR_line_MHz": 5.12}, "Cu": {"Vzz_1e21_V_per_m2": -0.37, "asymmetry": 0.13, "isotope": "63Cu", "quadrupole_coupling_size_MHz": 1.97, "highest_NQR_line_MHz": 0.988}, "Au1": {"Vzz_1e21_V_per_m2": -3.28, "asymmetry": 0.41, "Vzz_axis": "at 31° to its shortest bond (to Pd)", "isotope": "197Au", "quadrupole_coupling_size_MHz": 43.4, "highest_NQR_line_MHz": 22.3}, "Au2": {"Vzz_1e21_V_per_m2": 2.94, "asymmetry": 0.94, "Vzz_axis": "at 42° to its shortest bond (to Pd)", "isotope": "197Au", "quadrupole_coupling_size_MHz": 38.9, "highest_NQR_line_MHz": 22.2}}}, "ground_state": {"method": "r²SCAN", "program": "our DFT code", "energy_above_hull_meV_per_atom": 28, "magnetic_order": "none"}, "notes_on_the_results": {"notes": ["By Löwdin's projections in our DFT code, Au1's d orbitals hold 9.75 electrons, and dxy + dx²−y² − (dxz + dyz)/2 − dz² is +0.01, with z along the axis of Vzz; Au2's d orbitals hold 9.74 electrons, and dxy + dx²−y² − (dxz + dyz)/2 − dz² is +0.01, with z along the axis of Vzz. These counts move charge from anions to cations, so they compare only between sites with like neighbours, and to about 0.03 electron. A positive imbalance makes Vzz more positive, but uneven p orbitals, which aren't counted, often outweigh it.", "The gradient at Pd1 and Pd2 is what is left of large parts that cancel. In our repeats of gradients over 0.3 × 10²¹ V/m² that passed our other checks, our DFT code's and VASP's sizes differed by over a quarter at 3 of 36 sites of Pd.", "The gradient at Au1 and Au2 is less sure than the known error says. Those of linear gold(I) were 11 to 38% too small, and those of square-planar gold(III) up to 1.9 mm/s off, most of all where the measured one is near zero.", "At Pd1, Pd2 and Cu, a coarser mesh of k-points may change the gradient by up to a quarter, or by 0.04 × 10²¹ V/m² where it is small.", "Where the asymmetry is near 1, Vzz's sign and axis say little."]}, "run_times": {"this_property": ["Our DFT code, r²SCAN single point with electric field gradients (10 atoms, 2,904 k-points): 2.1 min on 16 vCPUs (Intel Xeon).", "Our DFT code, r²SCAN single point with electric field gradients on a coarser k-mesh as a check (10 atoms, 1,296 k-points): 3.4 min on 16 vCPUs (Intel Xeon).", "Our DFT code, r²SCAN single point (10 atoms, 648 k-points): 27 s on 16 vCPUs (AMD EPYC).", "Together these used 95 vCPU-minutes."]}}